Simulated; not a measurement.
{"formula": "BaFe2Se4", "space_group": "I4/m", "property": "magnetic ground state among collinear orders", "method": {"name": "r²SCAN", "program": "dft", "known_error": "On insulators without a U in our tests, it told rightly whether a magnet has a net moment or is an antiferromagnet in 124 of 135, missed measured ordered moments by 0.4 μB on average, and gave an order to 9 of 22 that really have none. Its competing phases and elements may have used one too. Put on one zero, their energies agreed within 0.13 meV per atom in nine of ten, but about one magnetic run in fifty ended in another state."}, "notes": ["The moments are spins alone, and a site's is that within a sphere whose radius is about 0.4 of its atom's shortest bond.", "A real form can lie above another if it is made at high pressure or temperature. DFT can also misrank two forms, as r²SCAN puts rutile above anatase, and hcp Co above bcc."], "caution": "Some of these results are doubtful; see the notes after them.", "values": {"magnetic_order": "antiferromagnetic", "kind_of_order_is_decided_in_this_method": true, "net_moment_μB_per_formula_unit": 0.0, "site_moments_μB": {"Fe": [3.27, -3.27]}, "list_of_orders": [{"order": "the ground state's order (spins opposed in all of the Fe–Fe pairs at 2.79 Å and all at 5.72 Å)", "energy_meV_per_magnetic_atom": -528}, {"order": "spins opposed in all of the Fe–Fe pairs at 2.79 Å and half at 5.72 Å", "energy_meV_per_magnetic_atom": -519}, {"order": "spins opposed in all of the Fe–Fe pairs at 2.79 Å and none at 5.72 Å", "energy_meV_per_magnetic_atom": -510}, {"order": "spins opposed in half of the Fe–Fe pairs at 2.79 Å and half at 5.72 Å", "energy_meV_per_magnetic_atom": -194}, {"order": "parallel spins", "energy_meV_per_magnetic_atom": 0}]}, "structure": {"cell": {"a": 8.091, "c": 5.58}, "sites": [["Ba", "2a", 0, 0, 0], ["Fe", "4d", 0, 0.5, 0.25], ["Se", "8h", 0.1987, 0.3761, 0]], "relaxed_in": "r²SCAN", "starting_structure": "a calculated one from the Materials Project"}, "measured": ["The measured magnetic order is antiferromagnetic, with canted moments, at 2 K, by neutron diffraction, on a powder (Liu et al., arXiv:2008.08809, 2020).", "The measured ordered moment of its Fe atoms is 2.09 μB, at 2 K, by neutron diffraction, on a powder (Liu et al., arXiv:2008.08809, 2020).", "A real order can be non-collinear, or repeat over a longer distance than any of the few arrangements that are calculated.", "An ordered moment that is measured by neutrons includes the orbital part, and in an antiferromagnet is lowered by zero-point fluctuations of the spins, while a calculated one is the spin within a sphere."], "ground_state": {"method": "r²SCAN", "program": "dft", "energy_above_hull_meV_per_atom": 14}, "notes_on_the_results": {"notes": ["By their coarse meshes of k-points, the list's energies can be several meV off.", "The crystal lies 14 meV per atom above another structure of this formula, one from our own calculations in space group Cccm.", "Spins are opposed in all of the Fe–Fe pairs at 2.79 Å. The spins form alternating (101) layers, 2.3 Å apart.", "This is the lowest state found from 20 collinear starts. The list's distances and energies, per Fe, are from rougher runs with fewer k-points, on one structure close to the final one. With the two compared states relaxed and with the full k-points, this state lies 504 meV per Fe below parallel spins. The list leaves out further states, from +39 up. In the list, the states at −194 and 0 are metals.", "Parallel spins stay a metal, where this order has a gap. They may have missed a filling of the orbitals that would give them one too, so the difference between the two may not be a coupling of the spins.", "Without a U, the gap in r²SCAN of a compound with moments on an open d shell can be several times too narrow."]}}